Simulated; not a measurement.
{"conductor": "Mo (bcc)", "boundary": "Σ19 (116)[1-10] symmetric tilt boundary", "disorientation_deg": 26.5, "guest": "Ti", "series": ["The resistance that guests add to the Σ19 (116)[1-10] symmetric tilt boundary of Mo (bcc)", "The resistance that Ti adds to conductors' grain boundaries"], "method": "Landauer transmission at zero bias between two semi-infinite perfect crystals, from plane-wave PAW DFT in our DFT code, in r²SCAN, PBEsol and LAK (the meta-GGA of Lebeda, Aschebrock and Kümmel), all on one structure. The junction's potential comes from a slab of 97 atoms, with about 15 Å or more of each crystal, k-points that span 38 Å or more, a Gaussian smearing of 0.1 eV and no search for lower electronic states. Each crystal's potential comes from a bulk run of its own. The plane waves fade out smoothly around 450 eV in r²SCAN, 330 eV in PBEsol and 570 eV in LAK. The conductance per area, G, is averaged over the electrons' energies at 300 K, with the atoms at rest, and is summed over 909 inequivalent k-points in r²SCAN, which the program refined. With G₁ and G₂ the perfect crystals' ballistic conductances, the specific resistance is 1/G − (1/G₁ + 1/G₂)/2, a formula that takes the arriving electrons' directions to be randomised. 1 fΩ m² is 10⁻¹⁵ Ω m². Those sizes and methods are of the cell with 3.27 guests per nm². The clean boundary has the same cutoffs, in its own repeat.", "structure_found_by": "The clean boundary is flat, ordered and at 0 K. 2,052 trials on interatomic potentials, ranked by the learned potential PET-MAD, proposed its forms. r²SCAN relaxed the best in a periodic bicrystal, whose boundaries are about 14 Å apart, and this is the lowest that ended soundly, or the simplest that ties with it. It was then set between two perfect crystals at r²SCAN's lattice, which were held at the offset of that bicrystal's grains, and r²SCAN relaxed the 20 Å between them again, in a slab with about 7 Å or more of each. At 1.63 guests per nm², a learned potential proposed the guest's sites, r²SCAN relaxed 7 of them, and the lowest sound one was taken. Each denser cell starts from that site in a smaller repeat, with no new search, so it needn't be the lowest form at its coverage, and whether it would form wasn't calculated. Every cell was relaxed as a bicrystal with guests at one of its two boundaries, whose grains could part and slide, and then between perfect crystals as the clean one was. The guests are an ordered array, and not a random one. The dilute guest had no moment over 0.1 μB, so no cell has spin.", "tests": "On 15 ordered grain boundaries in 11 conductors, 25 Å of each crystal in the slab changed the resistance by at most 0.5%. Relaxing a region about 10 Å thicker around each of those boundaries changed its resistance by at most 2%. As a second code, SIESTA with TBtrans repeated 200 of our smaller ordered boundaries in PBEsol, on the same structures and by the same formula. Of those, 95 had a guest, and 183 were drawn at random. It gave no result on 2 more. Our DFT code's whole resistance differed from SIESTA's by a median 1.3%, and by at most 20%. In seven null tests, in which the guest was the host's own atom in a shaken supercell, the resistance came within 1.5% of the clean boundary's, and our margin for a real change is twice that. Without the refined run, what the guests add in the main method moved by a median 0.2% of the clean boundary's resistance, and by at most 3%, in 51 cells of 19 cases. A null test at copper's coherent twin was then 3.6% off, so without that run the margin is 7% at a boundary that reflects under a tenth.", "lab_check": "We found no usable measurement of what a known amount of an impurity adds to a boundary's resistance. On elemental metals' clean boundaries this method missed its lab check, as in earlier studies, since real polycrystals resisted up to several times as much.", "the_dilute_site": {"about": "In r²SCAN, PBEsol and RPBE, on r²SCAN's structures, scaled to each method's lattice, at a fixed length and at 0 K. A negative energy favours the boundary over the guest's lowest site in the bulk. In 20 tests, twice the area moved such an energy by about 0.04 eV on average (3 to 6% of the mean size), and by 0.2 eV at most. The lab check above isn't of these energies.", "sort": "in place of Mo", "distance_from_the_boundary's_plane_A": 0.74, "segregation_energy_eV": {"r²SCAN": -0.1, "PBEsol": -0.09, "RPBE": -0.11}}, "by_coverage": [{"guests_per_nm2": 1.63, "guests'_spacing_along_their_rows_and_between_those_A": [8.2, 7.5], "doubts": ["Some of these results are doubtful; see the notes after them."], "results": {"r²SCAN": {"specific_resistance_fOhm_m2": 0.837, "conductance_per_fOhm_m2": 0.607, "perfect_crystal's_ballistic_conductance_per_fOhm_m2": 1.23, "percent_of_channels_reflected": 50.8, "program's_estimate_of_the_k_sum's_error_in_the_conductance_percent": 0.8}, "PBEsol": {"specific_resistance_fOhm_m2": 0.807, "conductance_per_fOhm_m2": 0.6277, "perfect_crystal's_ballistic_conductance_per_fOhm_m2": 1.27, "percent_of_channels_reflected": 50.6, "program's_estimate_of_the_k_sum's_error_in_the_conductance_percent": 0.8}, "LAK": {"specific_resistance_fOhm_m2": 0.873, "conductance_per_fOhm_m2": 0.5838, "perfect_crystal's_ballistic_conductance_per_fOhm_m2": 1.19, "percent_of_channels_reflected": 51.0, "program's_estimate_of_the_k_sum's_error_in_the_conductance_percent": 0.8}}, "clean_boundary's_specific_resistance_fOhm_m2": {"r²SCAN": 0.851, "PBEsol": 0.82, "LAK": 0.897}, "added_resistance_fOhm_m2": {"r²SCAN": -0.014, "PBEsol": -0.013, "LAK": -0.024}, "added_as_percent_of_the_clean": {"r²SCAN": -2, "PBEsol": -2, "LAK": -3}, "agreement": "The change is within our margin of 3% in every method.", "in_r²SCAN": {"guest's_neighbours_within_1.25_times_its_shortest_bonds_A": {"Mo": [2.61, 2.84, 2.97, 2.97, 3.04, 3.1, 3.1, 3.14, 3.25, 3.25, 3.29, 3.29]}, "widening_over_the_clean_boundary_A": -0.01, "grains'_slide_from_the_start_A": 0.06, "largest_change_in_a_distance_under_3.5_A_from_the_start_A": 0.04, "guest's_Bader_charge_e": 1.26}, "notes_on_the_results": {"doubts": ["In r²SCAN and PBEsol and LAK this cell or the clean one lacks the second, refined self-consistent run, so their difference is less sure."]}}, {"guests_per_nm2": 3.27, "guests'_spacing_along_their_rows_and_between_those_A": [4.5, 6.9], "doubts": ["Some of these results are doubtful; see the notes after them."], "results": {"r²SCAN": {"specific_resistance_fOhm_m2": 0.738, "conductance_per_fOhm_m2": 0.6474, "perfect_crystal's_ballistic_conductance_per_fOhm_m2": 1.24, "percent_of_channels_reflected": 47.8, "program's_estimate_of_the_k_sum's_error_in_the_conductance_percent": 0.8}, "PBEsol": {"specific_resistance_fOhm_m2": 0.709, "conductance_per_fOhm_m2": 0.6698, "perfect_crystal's_ballistic_conductance_per_fOhm_m2": 1.28, "percent_of_channels_reflected": 47.5, "program's_estimate_of_the_k_sum's_error_in_the_conductance_percent": 0.8}, "LAK": {"specific_resistance_fOhm_m2": 0.767, "conductance_per_fOhm_m2": 0.6234, "perfect_crystal's_ballistic_conductance_per_fOhm_m2": 1.19, "percent_of_channels_reflected": 47.8, "program's_estimate_of_the_k_sum's_error_in_the_conductance_percent": 0.7}}, "clean_boundary's_specific_resistance_fOhm_m2": {"r²SCAN": 0.851, "PBEsol": 0.82, "LAK": 0.897}, "added_resistance_fOhm_m2": {"r²SCAN": -0.113, "PBEsol": -0.111, "LAK": -0.13}, "added_as_percent_of_the_clean": {"r²SCAN": -13, "PBEsol": -14, "LAK": -14}, "agreement": "All 3 methods with a value have it lower the resistance, by 13% to 14%.", "in_r²SCAN": {"guest's_neighbours_within_1.25_times_its_shortest_bonds_A": {"Mo": [2.61, 2.87, 3.0, 3.01, 3.01, 3.11, 3.11, 3.18, 3.18, 3.22, 3.34, 3.34, 3.4]}, "widening_over_the_clean_boundary_A": -0.03, "grains'_slide_from_the_start_A": 0.13, "largest_change_in_a_distance_under_3.5_A_from_the_start_A": 0.18, "guest's_Bader_charge_e": 1.26}, "notes_on_the_results": {"doubts": ["In r²SCAN and PBEsol and LAK this cell or the clean one lacks the second, refined self-consistent run, so their difference is less sure."]}}], "the_boundary": {"about": "In r²SCAN, for the clean boundary in the periodic bicrystal. A bond joins atoms within 3.8 Å. An atom is disturbed if its neighbours lie, as a root mean square, over a tenth of the shortest bond from their places in either grain.", "lattice_constants_A": [3.151, 3.151, 3.151], "energy_J_m2": 2.155, "excess_volume_A3_per_A2": 0.3, "repeat's_area_A2": 30.6, "the_boundary's_plane_is": "no mirror or glide plane", "disturbed_atoms_per_nm2": 32.7, "net_bonds_missing_per_nm2": 13.1, "shortest_distances_A": {"bicrystal": {"Mo–Mo": 2.55}, "bulk": {"Mo–Mo": 2.73}}}, "structure_at_3.27_guests_per_nm2": {"guest's_place_among_the_atoms_between_counted_from_0": 21, "repeat_in_the_plane_A": [[4.4559, 0.0, 0.0], [0.0, 6.867, 0.0]], "lower_crystal": {"fills_the_heights_below_A": 4.004, "vectors_A": [[-4.4559, 0.0, 0.0], [0.0, -6.867, 0.0], [2.2279, 2.1685, 0.5111]], "atoms_A": [["Mo", 3.342, 3.535, 6.815]]}, "atoms_between_A": [["Mo", 1.114, 6.428, 4.26], ["Mo", 3.342, 1.732, 4.77], ["Mo", 1.114, 3.901, 5.284], ["Mo", 3.342, 6.072, 5.798], ["Mo", 1.114, 1.37, 6.303], ["Mo", 3.342, 3.535, 6.819], ["Mo", 1.114, 5.707, 7.319], ["Mo", 3.342, 0.999, 7.851], ["Mo", 1.114, 3.173, 8.355], ["Mo", 3.342, 5.344, 8.858], ["Mo", 1.115, 0.647, 9.384], ["Mo", 3.342, 2.815, 9.89], ["Mo", 1.115, 5.008, 10.348], ["Mo", 3.342, 0.291, 10.953], ["Mo", 1.115, 2.441, 11.422], ["Mo", 3.343, 4.664, 11.862], ["Mo", 1.115, 6.819, 12.506], ["Mo", 3.343, 2.016, 12.962], ["Mo", 1.115, 4.33, 13.248], ["Mo", 3.343, 3.862, 14.607], ["Mo", 1.115, 1.758, 14.614], ["Ti", 3.343, 6.464, 14.746], ["Mo", 1.115, 4.31, 15.986], ["Mo", 3.343, 2.021, 16.287], ["Mo", 1.115, 6.796, 16.745], ["Mo", 3.343, 4.631, 17.394], ["Mo", 1.115, 2.42, 17.826], ["Mo", 3.343, 0.27, 18.281], ["Mo", 1.115, 4.984, 18.895], ["Mo", 3.343, 2.794, 19.361], ["Mo", 1.115, 0.632, 19.862], ["Mo", 3.343, 5.328, 20.396], ["Mo", 1.115, 3.153, 20.891], ["Mo", 3.343, 0.982, 21.393], ["Mo", 1.115, 5.688, 21.929], ["Mo", 3.343, 3.517, 22.429], ["Mo", 1.115, 1.352, 22.944], ["Mo", 3.343, 6.054, 23.455], ["Mo", 1.115, 3.878, 23.961]], "upper_crystal": {"fills_the_heights_above_A": 24.22, "vectors_A": [[4.4559, 0.0, 0.0], [0.0, 6.867, 0.0], [-2.2279, -2.1685, 0.5111]], "atoms_A": [["Mo", 1.115, 3.157, 20.898]]}}, "run_times": ["r²SCAN relaxation between two leads, in our DFT code (67 atoms): 13 s on one H200.", "r²SCAN relaxation of a bicrystal and its third vector, in our DFT code, 2 runs (108 atoms): 139 to 171 s each on 32 vCPUs (Intel Xeon).", "r²SCAN relaxation between two leads, in our DFT code, 2 runs (67 to 134 atoms): 131 to 519 s each on 32 vCPUs (AMD EPYC 9755, Intel Xeon).", "r²SCAN transmission in our DFT code, 3 runs (97 to 194 atoms): 1,020 to 5,419 s each on 32 vCPUs (AMD EPYC, Intel Xeon).", "PBEsol transmission in our DFT code, 3 runs (97 to 194 atoms): 914 to 10,164 s each on 32 vCPUs (AMD EPYC, AMD EPYC 9755, Intel Xeon).", "LAK transmission in our DFT code, 3 runs (97 to 194 atoms): 1,321 to 9,713 s each on 32 vCPUs (AMD EPYC, AMD EPYC 9755, Intel Xeon).", "r²SCAN relaxation of a bicrystal and its third vector, in our DFT code, 2 runs (54 atoms): 66 to 172 s each on 16 vCPUs (AMD EPYC, AMD EPYC 9755)."]}